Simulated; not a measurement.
{"molecule": "Zr(NMe2)3(O2CH)", "what": "The cross section and rate for the ionisation of tris(dimethylamido)(formato)zirconium by electrons, with its polarisability, in the gas", "formula": "C7H19N3O2Zr", "ligands": {"NMe2": "dimethylamido", "O2CH": "formato"}, "about": "Each species is calculated as one molecule in vacuum, in its lowest form found. Molecules are chosen to fill series, and some have never been made.", "series": ["The ions of M(NMe2)3(O2CH), in the gas", "The ions of Zr(NMe2)3X, in the gas"], "method": {"structure": "The lowest form found of the neutral, a singlet, from starts that the learned potential OrbMol-v2 proposed. It was relaxed in ωB97X-D3(BJ), in PySCF.", "cross_section": "The binary-encounter-Bethe (BEB) model of Kim and Rudd (Phys. Rev. A 50, 3954), a formula with no fitted constant, on the binding and kinetic energies of Hartree–Fock orbitals from PySCF 2.15.1. Those are in def2-TZVP. The level with the largest share (92%) of the orbital that ωB97X-D3(BJ)'s ion lacks is moved to ωB97M-V's vertical ionisation energy, as is any that lies above that, and the others keep Hartree–Fock's energies, which are often too deep. The rates depend strongly on those levels, so they're rougher than the peak. It's the total over all the ions that a collision gives, but leaves out excitation followed by autoionisation. Orbitals of like energies are listed together. Atoms beyond Ne have that basis uncontracted, and SBKJC core potentials, after Huo and Kim (Chem. Phys. Lett. 319, 576). Ionisation from those cores is left out.", "on_G₀W₀'s_levels": "The same sum, on ωB97X-D3(BJ)'s orbitals in that basis, with their binding energies from PySCF's G₀W₀ (density-fitted, by analytic continuation), and with no level moved. Each estimates a band of the photoelectron spectrum, without spin–orbit coupling, though beyond about 20 eV a real band often breaks up into satellites. Levels that DFT puts deeper than 40 eV only keep DFT's energies, and are marked so. A level's make-up is Löwdin's, in the free atoms' orbitals.", "dipole_and_polarisability": "ωB97M-V without its VV10 term, in PySCF, with all electrons in x2c-TZVPPall and diffuse functions. The polarisability is the electronic part alone, from the dipole in small static fields."}, "checks_against_measurements": ["On 1 measured peak cross section of a transition metal's compound, BEB on Hartree–Fock's levels is off by 0.30 Å² (2.0%), but that is too few to judge. BEB on G₀W₀'s levels is off by 9.7%.", "The rates, and the cross sections away from the peak, aren't checked.", "On 23 measured first photoelectron bands of transition metals' compounds (mostly closed shells), G₀W₀ is off by a mean of 0.25 eV (2.6%) and at most 0.7 eV, which passes the limit of 5% that was set beforehand. Their deeper levels aren't checked.", "On 16 measured polarisabilities (of hydrides, halides, three metallocenes and OsO4), ωB97M-V is off by a mean of 0.31 Å³ (3.6%), which passes the limit of 6% that was set beforehand, as do its trends. It had no case like this one, so this counts as unchecked."], "vertical_ionisation_energy_eV": {"ωB97M-V": 7.75, "PBE0-D3(BJ)": 7.49, "r²SCAN-D4": 7.23, "B2GP-PLYP-D3(BJ)": 7.74}, "Hartree–Fock_orbitals_[binding_eV,kinetic_eV,electrons]": [[9.0, 40.2, 2, "moved to the ionisation energy"], [9.4, 39.6, 4], [11.8, 43.8, 2], [12.3, 45.6, 4], [12.8, 56.8, 2], [13.4, 51.8, 2], [13.5, 58.0, 2], [13.7, 37.1, 4], [14.0, 33.7, 2], [14.4, 27.6, 4], [14.7, 27.4, 2], [16.0, 33.8, 4], [16.3, 33.2, 2], [16.5, 28.6, 6], [16.8, 29.0, 2], [16.8, 33.2, 2], [17.1, 37.6, 2], [17.2, 28.4, 2], [18.3, 59.8, 2], [19.4, 54.4, 2], [22.2, 40.2, 6], [22.7, 49.2, 2], [25.7, 36.7, 6], [31.6, 47.2, 6], [36.2, 77.1, 2], [39.0, 65.5, 2], [41.5, 41.4, 6], [68.6, 27.7, 2], [306.5, 436.0, 14], [422.3, 601.9, 6], [559.5, 794.4, 4]], "BEB_cross_section_Å²": {"8 eV": 0.0488, "10 eV": 0.643, "12 eV": 1.6, "15 eV": 3.95, "20 eV": 10.1, "30 eV": 20.0, "50 eV": 28.8, "70 eV": 31.2, "100 eV": 30.9, "200 eV": 25.1, "500 eV": 15.0, "1000 eV": 9.16}, "its_peak": {"eV": 80, "Å²": 31.4}, "BEB_rate_coefficient_for_Maxwellian_electrons_m³_per_s": {"kT = 2 eV": {"value": 9.3e-16, "with_the_methods'_highest_and_lowest_ionisation_energies": [9.3e-16, 1.1e-15]}, "kT = 3 eV": {"value": 6.3e-15, "with_the_methods'_highest_and_lowest_ionisation_energies": [6.3e-15, 7.1e-15]}, "kT = 5 eV": {"value": 3.9e-14, "with_the_methods'_highest_and_lowest_ionisation_energies": [3.9e-14, 4.1e-14]}, "kT = 10 eV": {"value": 2e-13, "with_the_methods'_highest_and_lowest_ionisation_energies": [2e-13, 2.1e-13]}}, "on_G₀W₀'s_levels": {"G₀W₀_levels_[binding_eV,kinetic_eV,electrons,make-up]": [[8.1, 41.8, 2, "65% N 2p"], [8.4, 40.7, 4, "64% N 2p"], [10.6, 50.6, 2, "38% N 2p, 22% O 2p"], [10.8, 52.1, 2, "32% N 2p, 32% O 2p"], [11.2, 54.7, 4, "52% O 2p"], [11.7, 53.2, 4, "52% O 2p"], [12.8, 34.4, 4, "52% C 2p, 33% H 1s"], [13.1, 33.9, 2, "52% C 2p, 33% H 1s"], [13.6, 28.2, 4, "59% C 2p, 38% H 1s"], [13.9, 28.0, 2, "59% C 2p, 38% H 1s"], [14.7, 34.7, 4, "48% C 2p, 26% N 2p"], [15.1, 32.5, 10, "48% C 2p"], [15.5, 32.2, 4, "46% C 2p"], [15.8, 28.9, 2, "48% C 2p, 23% H 1s"], [16.0, 56.3, 2, "60% O 2p"], [16.8, 56.4, 2, "54% O 2p"], [19.7, 42.6, 6, "29% H 1s, 23% C 2p"], [19.9, 43.4, 2, "27% H 1s, 23% C 2p"], [22.7, 38.0, 6, "48% C 2s, 31% H 1s"], [26.9, 47.8, 6, "40% N 2s, 27% C 2s"], [30.2, 78.6, 2, "67% O 2s, 27% C 2p"], [33.0, 68.3, 2, "51% O 2s, 23% C 2s"], [36.2, 40.4, 6, "92% Zr 4p"], [60.1, 27.8, 2, "95% Zr 4s", "DFT's"], [280.5, 435.5, 14, "99% C 1s", "DFT's"], [391.3, 601.4, 6, "100% N 1s", "DFT's"], [522.9, 793.8, 4, "100% O 1s", "DFT's"]], "BEB_cross_section_Å²": {"10 eV": 0.933, "12 eV": 2.36, "15 eV": 5.72, "20 eV": 13.5, "30 eV": 24.8, "50 eV": 34.2, "70 eV": 36.4, "100 eV": 35.7, "200 eV": 28.6, "500 eV": 16.9, "1000 eV": 10.3}, "its_peak": {"eV": 76, "Å²": 36.5}, "BEB_rate_coefficient_for_Maxwellian_electrons_m³_per_s": {"kT = 2 eV": 1.3e-15, "kT = 3 eV": 8.8e-15, "kT = 5 eV": 5.2e-14, "kT = 10 eV": 2.5e-13}, "agreement": "Its first level, at 8.07 eV, is 4% above ωB97M-V's vertical ionisation energy. Its peak is 16% above that on Hartree–Fock's levels, and its rate at kT = 3 eV is 40% above theirs."}, "in_ωB97M-V": {"dipole_moment_D": 0.63, "mean_polarisability_Å³": 24.6}, "atoms_in_ωB97X-D3(BJ)_Å": "Zr 0.000 0.000 0.000; C 3.071 0.716 -0.286; N 1.859 0.620 0.500; C 2.022 1.098 1.863; H 2.890 0.358 -1.310; H 3.429 1.762 -0.351; H 3.891 0.114 0.152; H 2.776 0.509 2.421; H 1.072 1.020 2.421; H 2.338 2.159 1.887; C -2.642 1.021 -0.048; N -1.301 1.532 0.150; C -1.240 2.929 0.507; H -2.614 -0.062 -0.297; H -3.163 1.516 -0.891; H -3.271 1.121 0.857; H -1.802 3.140 1.438; H -0.194 3.232 0.664; H -1.663 3.573 -0.289; C -0.543 0.432 -3.088; N 0.106 -0.284 -2.011; C 0.861 -1.433 -2.479; H -1.250 -0.214 -3.646; H 0.193 0.818 -3.820; H -1.103 1.292 -2.690; H 1.340 -1.959 -1.636; H 0.217 -2.171 -2.996; H 1.663 -1.133 -3.183; O -0.426 -2.220 0.297; C -0.659 -2.069 1.533; O -0.611 -0.929 2.064; H -0.910 -2.956 2.148", "run_times": ["ωB97X-D3(BJ) relaxations of a neutral species, with its vibrations, and its single points in four functionals and with spin–orbit coupling, and its ions at that structure, its Hartree–Fock orbitals and its dipole in small fields, in PySCF (32 atoms): 2,117 s on 16 vCPUs (AMD EPYC).", "ωB97X-D3(BJ) single points of a neutral and its cation, with the neutral's Hartree–Fock orbitals and G0W0 levels, in PySCF (32 atoms): 633 s on 16 vCPUs (AMD EPYC)."]}